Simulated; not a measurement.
{"formula": "In4ICl3", "space_group": "Cmmm", "property": "Bader charges", "method": {"name": "r²SCAN+rVV10, with Bader's analysis of the density", "program": "our DFT code", "known_error": "In our tests on over 100 crystals, our DFT code's and VASP's mean charges of an element differed by 0.01 e in the median, and by about 0.3 e at most, in perchlorates, where our DFT code's match a calculation with all the electrons."}, "notes": ["A Bader charge is not an oxidation state: in a salt it's usually smaller, and in an alloy it also counts how the atoms share the space.", "Our own script averages the atoms' charges, and gives any maximum of the density on a bond between two like atoms of a non-metal or metalloid to those atoms.", "The values leave out spin–orbit coupling."], "caution": "The crystal's structure or ground state is in some doubt; see the notes after the results.", "structure": {"cell": {"a": 8.825, "b": 12.935, "c": 4.724}, "sites": [["In", "4g", 0.2276, 0, 0], ["In", "4j", 0, 0.2398, 0.5], ["I", "2c", 0.5, 0, 0.5], ["Cl", "2d", 0, 0, 0.5], ["Cl", "4e", 0.25, 0.25, 0]], "relaxed_in": "r²SCAN+rVV10", "starting_structure": "a calculated one from the Alexandria database"}, "values": {"mean_charges_e": {"In": 0.74, "I": -0.61, "Cl": -0.78}, "mean_basin_volumes_Å3": {"In": 30.9, "I": 47.1, "Cl": 33.0}}, "ground_state": {"method": "r²SCAN+rVV10", "program": "our DFT code", "energy_above_hull_meV_per_atom": 102, "magnetic_order": "none"}, "notes_on_the_results": {"notes": ["The remaining notes are on the crystal's structure and ground state.", "At its size, the gap in r²SCAN+rVV10 is typically 20 to 40% too narrow, by our tests, and can be under half the real one."]}, "run_times": {"this_property": ["Our DFT code, r²SCAN+rVV10 single point with Bader charges (8 atoms, 144 k-points): 42 s on 4 vCPUs (Intel Xeon)."]}}